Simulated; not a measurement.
{"formula": "LiCr3O8", "space_group": "C2/m", "property": "magnetic ordering temperature, exchange couplings and magnons", "method": {"name": "r²SCAN+U (U = 1 eV on Cr) fit to collinear orders' energies, with a classical Monte Carlo", "program": "The DFT code and UppASD 6.0.2", "known_error": "On oxides and fluorides with a U it was mostly too low, and came within a quarter of the measured ordering temperature for 7 of 9 in our first test but only 1 of 11 in a second, where it gave 0.1 to 2 times the measured one, and it was far too high for a ferromagnetic iodide."}, "notes": ["These values belong to the calculated collinear order, which may well not be the real one, and another order would have others.", "The couplings are from the energies of collinear orders, with the relaxed crystal held. 10 runs were made, in cells of up to 24 atoms. The k-meshes have 30 to 45 points.", "They are fitted to E = −Σ J e·e over pairs of unit vectors, so a positive J favours parallel spins. There are 5 couplings, out to 8.3 Å, which take in those of longer bonds. The fit has no separate term for one bond within that reach, at 8.02 Å, so its coupling is either missing or taken in by others. They have as many terms as there are energies, so nothing tests the fit.", "The model leaves out anisotropy, which can hold a collinear order against a small gain.", "The Curie–Weiss temperature is much rougher than an ordering temperature, and can have the wrong sign where couplings compete.", "A coupling's neighbours are the number of such pairs that an atom of its first site has, on average.", "With the same couplings, quantum spins S would have mean-field and Curie–Weiss temperatures (S + 1)/S times as large as these classical ones.", "With a U the couplings and magnons may still be too strong. Classical spins order too low, which can hide that in the temperature.", "An element's sites are numbered as they come in the structure.", "The remaining notes are on the crystal's structure and ground state.", "In our tests on oxides, the gap in r²SCAN with a U missed measured ones by 0.5 eV on average, and was about as often too wide as too narrow.", "r²SCAN+U can choose the wrong magnetic order, or give one to a crystal that really has none."], "caution": "Some of these results are doubtful; see the notes after them.", "structure": {"cell": {"a": 8.289, "b": 5.452, "c": 6.216, "beta": 91.16}, "sites": [["Li", "2a", 0, 0, 0], ["Cr", "2c", 0, 0, 0.5], ["Cr", "4i", 0.3567, 0, 0.2573], ["O", "4i", 0.2319, 0, 0.4574], ["O", "4i", 0.2575, 0, 0.0375], ["O", "8j", 0.0274, 0.2461, 0.7302]], "relaxed_in": "r²SCAN+U (U = 1 eV on Cr)", "starting_structure": "a calculated one from the Alexandria database"}, "values": {"neel_temperature_K": null, "mean_field_temperature_K": null, "curie_weiss_temperature_K": 6.4, "model_keeps_the_order": false, "magnon_bandwidth_meV": null, "mean_spins_with_what_they_induce_μB": {"Cr1": 3.0}, "chief_couplings": [{"pair": "Cr1–Cr1", "distance_Å": 4.96, "neighbours": 4, "spins": "half opposed", "J_meV": 2.4}, {"pair": "Cr1–Cr1", "distance_Å": 5.45, "neighbours": 2, "spins": "opposed", "J_meV": -4.03}, {"pair": "Cr1–Cr1", "distance_Å": 6.22, "neighbours": 2, "spins": "opposed", "J_meV": -0.02}, {"pair": "Cr1–Cr1", "distance_Å": 7.89, "neighbours": 4, "spins": "half opposed", "J_meV": 0.03}, {"pair": "Cr1–Cr1", "distance_Å": 8.27, "neighbours": 4, "spins": "parallel", "J_meV": 0.01}]}, "ground_state": {"method": "r²SCAN+U", "program": "dft", "energy_above_hull_meV_per_atom": 0, "magnetic_order": "antiferromagnetic"}, "notes_on_the_results": {"notes": ["All of one atom's couplings add up to: Cr1 +8.11 meV. In such a sum each counts as positive where it favours this order. In the model, parallel spins lie 3.2 meV per spin above this order, with the structure held.", "Cooled in UppASD, the model ends in a spiral or canted state, 0.70 meV per spin below this order. That gain is 14.7% of the cooled state's energy. In that state the Cr1–Cr1 pairs at 4.96 Å that are opposed in this order have a mean cosine of +0.27, and the Cr1–Cr1 pairs at 4.96 Å that are parallel in this order have a mean cosine of +0.31.", "In a classical Monte Carlo (UppASD) the cooled state orders at 10 K, against 36 K in mean field. Since that state isn't the collinear order that was calculated, neither of its temperatures is given as a value. In one direction its order has next to no stiffness, since its layers or chains are hardly coupled or since couplings cancel, and a lone layer or chain of such spins never quite orders. So the Monte Carlo's figure is only an estimate: the temperature at which the order spreads across the finite sample that was simulated, or across one of its layers. Whether and where the real crystal orders would depend on its anisotropy and on quantum fluctuations, which are left out."]}, "run_times": {"this_property": ["r²SCAN+U single point, 4 runs (24 atoms, spin-polarised): from 5 s (45 k-points) to 7 s (36 k-points) on 16 vCPUs (AMD EPYC), summing to 24 s.", "r²SCAN+U single point, 6 runs (24 atoms, spin-polarised): from 10 s (30 k-points) to 14 s (36 k-points) on 4 vCPUs (AMD EPYC), summing to 75 s.", "UppASD, classical Heisenberg Monte Carlo temperature scan with the model's ground state (2 spins and 16 couplings per cell, supercells of some thousands of spins): 1.7 min on 16 vCPUs (AMD EPYC).", "Together these used 39 vCPU-minutes."]}}